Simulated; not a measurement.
{"series": "Ions by the loss of NH2 from M(NH2)(OEt)2, in the gas", "what_changes": "the central atom, M", "about": "These values are gathered from the members' own records, and the series may have further members that aren't given here. A pair of members is compared in the methods that have both. The methods disagree on it if two put it in opposite orders, each by more than any stated margin, and it's otherwise too close to tell if one is within that margin. Signs are counted likewise. A percentage is null where the mean size is within the margin. Agreement between methods doesn't show that they're right.", "quantities": [{"quantity": "the threshold at 0 K of dissociative attachment, with the electron on what is lost, in eV", "methods_and_checks": ["A threshold is the least energy that an electron has to bring for the parts at rest, with no barrier or resonance calculated, and a negative one means that the step gives out energy. Single points in PySCF, in a triple-zeta basis with diffuse functions (quadruple zeta for CCSD(T)), on ωB97X-D3(BJ) structures, with a shared spin–orbit shift and, unless the value is vertical, zero-point energy. A member may never have been made. Each ion has the lowest form that any start reached. Other isomers weren't searched for, and may lie lower. Thresholds of attachment aren't checked against measurements."], "members": [{"member": "e⁻ + Sc(NH2)(OEt)2 → Sc(OEt)2 + NH2⁻", "ωB97M-V": 3.59, "PBE0-D3(BJ)": 3.55, "r²SCAN-D4": 3.53, "B2GP-PLYP-D3(BJ)": 3.58, "CCSD(T)": 3.57}, {"member": "e⁻ + Y(NH2)(OEt)2 → Y(OEt)2 + NH2⁻", "ωB97M-V": 3.43, "PBE0-D3(BJ)": 3.31, "r²SCAN-D4": 3.28, "B2GP-PLYP-D3(BJ)": 3.32, "CCSD(T)": 3.31}, {"member": "e⁻ + La(NH2)(OEt)2 → La(OEt)2 + NH2⁻", "ωB97M-V": 3.27, "PBE0-D3(BJ)": 3.16, "r²SCAN-D4": 3.09, "B2GP-PLYP-D3(BJ)": 3.15, "CCSD(T)": 3.09}], "agreement": {"margin": 0.05, "all methods": {"on_each_member's_sign": {"agree": 3, "disagree": 0}, "on_each_pair's_order": {"agree": 3, "disagree": 0}}, "PBE0-D3(BJ) against ωB97M-V": {"on_each_member's_sign": {"agree": 3, "disagree": 0}, "on_each_pair's_order": {"agree": 3, "disagree": 0}, "mean_difference": -0.09, "mean_absolute_difference_as_percent_of_the_mean_size": 2.6, "mean_absolute_difference_in_changes_between_members_as_percent_of_their_mean_size": 25.0}, "r²SCAN-D4 against ωB97M-V": {"on_each_member's_sign": {"agree": 3, "disagree": 0}, "on_each_pair's_order": {"agree": 3, "disagree": 0}, "mean_difference": -0.13, "mean_absolute_difference_as_percent_of_the_mean_size": 3.8, "mean_absolute_difference_in_changes_between_members_as_percent_of_their_mean_size": 37.5}, "B2GP-PLYP-D3(BJ) against ωB97M-V": {"on_each_member's_sign": {"agree": 3, "disagree": 0}, "on_each_pair's_order": {"agree": 3, "disagree": 0}, "mean_difference": -0.08, "mean_absolute_difference_as_percent_of_the_mean_size": 2.3, "mean_absolute_difference_in_changes_between_members_as_percent_of_their_mean_size": 34.4}, "CCSD(T) against ωB97M-V": {"on_each_member's_sign": {"agree": 3, "disagree": 0}, "on_each_pair's_order": {"agree": 3, "disagree": 0}, "mean_difference": -0.107, "mean_absolute_difference_as_percent_of_the_mean_size": 3.1, "mean_absolute_difference_in_changes_between_members_as_percent_of_their_mean_size": 50.0}}}, {"quantity": "the threshold at 0 K of dissociative ionisation, in eV", "methods_and_checks": ["A threshold is the least energy that an electron has to bring for the parts at rest, with no barrier or resonance calculated, and a negative one means that the step gives out energy. Single points in PySCF, in a triple-zeta basis with diffuse functions (quadruple zeta for CCSD(T)), on ωB97X-D3(BJ) structures, with a shared spin–orbit shift and, unless the value is vertical, zero-point energy. A member may never have been made. Each ion has the lowest form that any start reached. Other isomers weren't searched for, and may lie lower. The check that follows covers only the members that are marked as within it. On 16 measured thresholds of dissociative ionisation (of halomethanes, three hydrides and three carbonyls), ωB97M-V is off by a mean of 0.25 eV (2.1%), which passes the limit of 3% that was set beforehand, as do its trends."], "members": [{"member": "e⁻ + Sc(NH2)(OEt)2 → Sc(OEt)2⁺ + NH2 + 2 e⁻", "ωB97M-V": 9.84, "PBE0-D3(BJ)": 9.7, "r²SCAN-D4": 9.57, "B2GP-PLYP-D3(BJ)": 9.83, "CCSD(T)": 9.94}, {"member": "e⁻ + Y(NH2)(OEt)2 → Y(OEt)2⁺ + NH2 + 2 e⁻", "ωB97M-V": 9.44, "PBE0-D3(BJ)": 9.25, "r²SCAN-D4": 9.16, "B2GP-PLYP-D3(BJ)": 9.36, "CCSD(T)": 9.46}, {"member": "e⁻ + La(NH2)(OEt)2 → La(OEt)2⁺ + NH2 + 2 e⁻", "ωB97M-V": 8.61, "PBE0-D3(BJ)": 8.46, "r²SCAN-D4": 8.36, "B2GP-PLYP-D3(BJ)": 8.55, "CCSD(T)": 8.56}], "agreement": {"margin": 0.05, "all methods": {"on_each_member's_sign": {"agree": 3, "disagree": 0}, "on_each_pair's_order": {"agree": 3, "disagree": 0}}, "PBE0-D3(BJ) against ωB97M-V": {"on_each_member's_sign": {"agree": 3, "disagree": 0}, "on_each_pair's_order": {"agree": 3, "disagree": 0}, "mean_difference": -0.16, "mean_absolute_difference_as_percent_of_the_mean_size": 1.7, "mean_absolute_difference_in_changes_between_members_as_percent_of_their_mean_size": 4.1}, "r²SCAN-D4 against ωB97M-V": {"on_each_member's_sign": {"agree": 3, "disagree": 0}, "on_each_pair's_order": {"agree": 3, "disagree": 0}, "mean_difference": -0.267, "mean_absolute_difference_as_percent_of_the_mean_size": 2.9, "mean_absolute_difference_in_changes_between_members_as_percent_of_their_mean_size": 2.4}, "B2GP-PLYP-D3(BJ) against ωB97M-V": {"on_each_member's_sign": {"agree": 3, "disagree": 0}, "on_each_pair's_order": {"agree": 3, "disagree": 0}, "mean_difference": -0.05, "mean_absolute_difference_as_percent_of_the_mean_size": 0.5, "mean_absolute_difference_in_changes_between_members_as_percent_of_their_mean_size": 5.7}, "CCSD(T) against ωB97M-V": {"on_each_member's_sign": {"agree": 3, "disagree": 0}, "on_each_pair's_order": {"agree": 3, "disagree": 0}, "mean_difference": 0.0233, "mean_absolute_difference_as_percent_of_the_mean_size": 0.6, "mean_absolute_difference_in_changes_between_members_as_percent_of_their_mean_size": 12.2}}}, {"quantity": "the threshold at 0 K of dissociative attachment, with the electron on what remains, in eV", "methods_and_checks": ["A threshold is the least energy that an electron has to bring for the parts at rest, with no barrier or resonance calculated, and a negative one means that the step gives out energy. Single points in PySCF, in a triple-zeta basis with diffuse functions (quadruple zeta for CCSD(T)), on ωB97X-D3(BJ) structures, with a shared spin–orbit shift and, unless the value is vertical, zero-point energy. A member may never have been made. Each ion has the lowest form that any start reached. Other isomers weren't searched for, and may lie lower. Thresholds of attachment aren't checked against measurements."], "members": [{"member": "e⁻ + Sc(NH2)(OEt)2 → Sc(OEt)2⁻ + NH2", "ωB97M-V": 3.59, "PBE0-D3(BJ)": 3.53, "r²SCAN-D4": 3.56, "B2GP-PLYP-D3(BJ)": 3.6, "CCSD(T)": 3.46}, {"member": "e⁻ + Y(NH2)(OEt)2 → Y(OEt)2⁻ + NH2", "ωB97M-V": 3.3, "PBE0-D3(BJ)": 3.16, "r²SCAN-D4": 3.19, "B2GP-PLYP-D3(BJ)": 3.21, "CCSD(T)": 3.08}, {"member": "e⁻ + La(NH2)(OEt)2 → La(OEt)2⁻ + NH2", "ωB97M-V": 3.31, "PBE0-D3(BJ)": 3.15, "r²SCAN-D4": 3.17, "B2GP-PLYP-D3(BJ)": 3.18, "CCSD(T)": 3.02}], "agreement": {"margin": 0.05, "all methods": {"on_each_member's_sign": {"agree": 3, "disagree": 0}, "on_each_pair's_order": {"agree": 2, "disagree": 0, "too_close_to_tell": 1}}, "PBE0-D3(BJ) against ωB97M-V": {"on_each_member's_sign": {"agree": 3, "disagree": 0}, "on_each_pair's_order": {"agree": 2, "disagree": 0, "too_close_to_tell": 1}, "mean_difference": -0.12, "mean_absolute_difference_as_percent_of_the_mean_size": 3.5, "mean_absolute_difference_in_changes_between_members_as_percent_of_their_mean_size": 34.5}, "r²SCAN-D4 against ωB97M-V": {"on_each_member's_sign": {"agree": 3, "disagree": 0}, "on_each_pair's_order": {"agree": 2, "disagree": 0, "too_close_to_tell": 1}, "mean_difference": -0.0933, "mean_absolute_difference_as_percent_of_the_mean_size": 2.7, "mean_absolute_difference_in_changes_between_members_as_percent_of_their_mean_size": 37.9}, "B2GP-PLYP-D3(BJ) against ωB97M-V": {"on_each_member's_sign": {"agree": 3, "disagree": 0}, "on_each_pair's_order": {"agree": 2, "disagree": 0, "too_close_to_tell": 1}, "mean_difference": -0.07, "mean_absolute_difference_as_percent_of_the_mean_size": 2.3, "mean_absolute_difference_in_changes_between_members_as_percent_of_their_mean_size": 48.3}, "CCSD(T) against ωB97M-V": {"on_each_member's_sign": {"agree": 3, "disagree": 0}, "on_each_pair's_order": {"agree": 2, "disagree": 0, "too_close_to_tell": 1}, "mean_difference": -0.213, "mean_absolute_difference_as_percent_of_the_mean_size": 6.3, "mean_absolute_difference_in_changes_between_members_as_percent_of_their_mean_size": 55.2}}}]}